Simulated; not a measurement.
{"formula": "Ca2Ga2Al5", "space_group": "P4/mmm", "property": "plasma frequency and Fermi velocity", "method": {"name": "r²SCAN", "program": "The DFT code and BoltzTraP2 26.3.1", "known_error": "In our tests on 28 metals, its plasma frequencies missed the measured ones by 13% in the median and were mostly too high, most of all in the magnets Fe and FeSn, at 1.7 and 2.6 times the measured."}, "notes": ["BoltzTraP2 interpolated the bands from 126 irreducible k-points. The sums over the Fermi surface are at 300 K, without spin–orbit coupling. The plasma frequency is Drude's, unscreened. All electrons are taken to have one mean free path λ, which isn't calculated. Correlations that make electrons heavier are left out."], "values": {"plasma_frequency_eV": 5.25, "rms_fermi_velocity_1e5_m_per_s": 8.29, "resistivity_times_mean_free_path_1e-16_ohm_m2": 15.5, "lowest_plasma_frequency_eV": 3.9, "highest_plasma_frequency_eV": 5.8, "resistivity_times_mean_free_path_along_best_axis_1e-16_ohm_m2": 13.0, "resistivity_times_mean_free_path_along_worst_axis_1e-16_ohm_m2": 25.0}, "structure": {"cell": {"a": 4.172, "c": 10.199}, "sites": [["Ca", "1a", 0, 0, 0], ["Ca", "1b", 0, 0, 0.5], ["Ga", "2h", 0.5, 0.5, 0.3801], ["Al", "1c", 0.5, 0.5, 0], ["Al", "4i", 0, 0.5, 0.2223]], "relaxed_in": "r²SCAN", "starting_structure": "a calculated one from the Alexandria database"}, "ground_state": {"method": "r²SCAN", "program": "dft", "energy_above_hull_meV_per_atom": 86, "magnetic_order": "none"}, "notes_on_the_results": {"notes": ["The plasma frequency is 5.80 eV in the ab plane and 3.90 along c, with a root mean square of 5.25. On their own k-mesh, these sums have 0.30 states per eV and atom at the Fermi level.", "The resistivity times λ is 13.0 × 10⁻¹⁶ Ω m² in the ab plane and 25.0 along c, with a harmonic mean of 15.5."]}, "run_times": {"this_property": ["r²SCAN single point with band energies (9 atoms, 256 k-points, bands at 50 k-points): 12 s on 4 vCPUs (AMD EPYC).", "r²SCAN single point with band energies, 2 runs (9 atoms, 256 k-points): 7 s (bands at 126 k-points) and 8 s (bands at 320 k-points) on 16 vCPUs (AMD EPYC).", "BoltzTraP2, band interpolation and Boltzmann transport, 2 runs (9 atoms, 5 bands): 13 s (50 irreducible k-points) and 13 s (126 irreducible k-points) on 4 vCPUs (AMD EPYC).", "Together these used 6.5 vCPU-minutes."]}}